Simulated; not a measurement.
{"formula": "SrPdIn5", "space_group": "P4/mmm", "property": "plasma frequency and Fermi velocity", "method": {"name": "r²SCAN", "program": "The DFT code and BoltzTraP2 26.3.1", "known_error": "In our tests on 28 metals, its plasma frequencies missed the measured ones by 13% in the median and were mostly too high, most of all in the magnets Fe and FeSn, at 1.7 and 2.6 times the measured."}, "notes": ["BoltzTraP2 interpolated the bands from 715 irreducible k-points. The sums over the Fermi surface are at 300 K, without spin–orbit coupling. The plasma frequency is Drude's, unscreened. All electrons are taken to have one mean free path λ, which isn't calculated. Correlations that make electrons heavier are left out."], "structure": {"cell": {"a": 4.773, "c": 7.674}, "sites": [["Sr", "1a", 0, 0, 0], ["Pd", "1b", 0, 0, 0.5], ["In", "1c", 0.5, 0.5, 0], ["In", "4i", 0, 0.5, 0.3045]], "relaxed_in": "r²SCAN", "starting_structure": "a calculated one from the Alexandria database"}, "values": {"plasma_frequency_eV": 5.55, "rms_fermi_velocity_1e5_m_per_s": 9.2, "resistivity_times_mean_free_path_1e-16_ohm_m2": 15.6, "lowest_plasma_frequency_eV": 4.94, "highest_plasma_frequency_eV": 5.83, "resistivity_times_mean_free_path_along_best_axis_1e-16_ohm_m2": 14.5, "resistivity_times_mean_free_path_along_worst_axis_1e-16_ohm_m2": 18.6}, "ground_state": {"method": "r²SCAN", "program": "dft", "energy_above_hull_meV_per_atom": 43, "magnetic_order": "none"}, "notes_on_the_results": {"notes": ["The plasma frequency is 5.83 eV in the ab plane and 4.94 along c, with a root mean square of 5.55. On their own k-mesh, these sums have 0.35 states per eV and atom at the Fermi level.", "The resistivity times λ is 14.5 × 10⁻¹⁶ Ω m² in the ab plane and 18.6 along c, with a harmonic mean of 15.6."]}, "run_times": {"this_property": ["r²SCAN single point with band energies, 2 runs (7 atoms, 256 k-points): 15 s (bands at 50 k-points) and 18 s (bands at 126 k-points) on 4 vCPUs (AMD EPYC).", "r²SCAN single point with band energies, 5 runs (7 atoms, 256 k-points): from 9 s (bands at 292 k-points) to 14 s (bands at 715 k-points) on 16 vCPUs (AMD EPYC), summing to 55 s.", "BoltzTraP2, band interpolation and Boltzmann transport, 4 runs (7 atoms, 5 bands): from 12 s (292 irreducible k-points) to 18 s (715 irreducible k-points) on 4 vCPUs (AMD EPYC), summing to 63 s.", "Together these used 21 vCPU-minutes."]}}